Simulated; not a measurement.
{"formula": "TiFeCuSn", "space_group": "F-43m", "property": "Mössbauer parameters", "of": {"nucleus": "119Sn"}, "method": {"name": "r²SCAN", "program": "dft", "known_error": "In our tests its isomer shifts missed 27 measured ones by 0.12 mm/s on average, and its splittings were typically a quarter off, and too large for tin(II)."}, "notes": ["The parameters are for atoms at rest. Velocities are for the γ ray of 23.87 keV. The splitting has the sign of eQVzz, for the excited level's tabulated quadrupole moment Q of −132 mb (Stone, IAEA, INDC(NDS)-0833, 2021).", "The hyperfine field rests on the calculated magnetic order, leaves out its orbital and dipolar parts, and isn't given as a value. At Sb in Pd₂MnSb it was 15% too large (Phys. Rev. C 13, OSTI 7362589).", "The isomer shift is against CaSnO₃ or SnO₂, from the density at the nucleus by a straight line that is fitted to the measured shifts of 27 sites. How well it ranks similar crystals hasn't been tested.", "Spin–orbit coupling is left out, which can move the gradients at and beside Sn. In our tests it moved some heavy elements' by next to nothing, and Bi's in Bi₂Se₃ by over half.", "The gradients are those of the magnetic state, whose order, uneven filling of the orbitals or slight distortion can give a site a gradient or an asymmetry that the structure's symmetry forbids.", "The remaining notes are on the crystal's structure and ground state.", "r²SCAN puts the magnetic metals Cr, Fe and Co too low in energy beside many of their compounds, so one that has been made can seem unstable, most of all where that element is among its competing phases.", "A non-collinear magnetic order, of which none was calculated, may be lower.", "r²SCAN can give a metal moments that are too large, or that the real one lacks, and can choose the wrong order."], "structure": {"cell": {"a": 6.185}, "sites": [["Ti", "4a", 0, 0, 0], ["Fe", "4c", 0.25, 0.25, 0.25], ["Cu", "4d", 0.75, 0.75, 0.75], ["Sn", "4b", 0.5, 0.5, 0.5]], "relaxed_in": "r²SCAN", "starting_structure": "a calculated one from the Open Quantum Materials Database"}, "values": {"sites": {"Sn": {"isomer_shift_mm_per_s": 1.22, "quadrupole_splitting_mm_per_s": 0.0, "Vzz_1e21_V_per_m2": 0.052, "asymmetry": 0, "Vzz_axis": "along ⟨100⟩", "contact_hyperfine_field_T": null}}}, "ground_state": {"method": "r²SCAN", "program": "dft", "energy_above_hull_meV_per_atom": 63, "magnetic_order": "antiferromagnetic"}, "notes_on_the_results": {"notes": ["At Sn the calculation gives a contact hyperfine field of zero.", "By Löwdin's projections, Sn's valence shell holds 1.37 s and 3.49 p electrons, of which the p orbital along the axis of Vzz holds 1.16 electrons, and the two across it 1.16 each on average. These counts move charge from anions to cations, so they compare only between sites with like neighbours, and to about 0.03 electron. In our tests an imbalance of under 0.2 electron followed the gradient poorly. In a few test crystals an s electron was worth about +3.6 mm/s of shift, and a p electron −0.4.", "The structure's symmetry would allow no gradient at Sn, but the magnetic order, or a distortion too slight to be shown, breaks that symmetry."]}, "run_times": {"this_property": ["r²SCAN single point with electric field gradients, 2 runs (8 atoms, spin-polarised): 1.8 min (1,694 k-points) and 2.0 min (3,380 k-points) on 16 vCPUs (Intel Xeon).", "r²SCAN single point (8 atoms, 2,048 k-points, spin-polarised): 2.1 min on 16 vCPUs (Intel Xeon).", "Together these used 94 vCPU-minutes."]}}